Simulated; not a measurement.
{"formula": "Pd2AsO6", "space_group": "P4_2/mnm", "property": "orbital make-up of the electronic states", "method": {"name": "r²SCAN, with Löwdin's projections of the states", "program": "our DFT code", "known_error": "In our tests on 61 crystals, our DFT code and VASP agreed within 0.05 eV on a centre and 1 point on a share nine times in ten, but another choice of orbitals often changes a share by 10 to 60% of itself, and typically moves a centre by 0.1 eV, or by 0.3 for an early metal's d and 0.7 for a metal's p."}, "notes": ["Our DFT code projects the states on free atoms' orbitals, made orthogonal by Löwdin's method, and our own script averages over energy, so counts and shares are approximate.", "A shell's centre is the mean energy of the middle 80% of its filled states, over all its element's atoms, and its marks are the means around their 10% and 90% points. Its count includes its share of the bonds, so a formally empty shell has one too.", "What a shell has below the lowest energy that is counted, as in the 2s bands of N, O and F, is left out, so its count can be short.", "Energies are from the Fermi level, and states are counted down to −12 eV, or −17 for As 4s. A shell may have gaps between its marks, so its centre is a mean and needn't be a level. Weight in a distant band can pull a mark far out, and the centre too.", "Densities of states are of both spins, and are converged to about 5%, except beside narrow peaks and in dips. Those at the Fermi level are averaged over about 0.1 eV, so beside a steep edge they take in its tail.", "The rest of the states lies in shells that aren't named, such as most elements' outer s, or in no orbital, as between the atoms. Most metals' empty p shells aren't projected on, so their neighbours' counts and shares take in part of that weight."], "structure": {"cell": {"a": 4.54, "c": 9.081}, "sites": [["Pd", "4e", 0, 0, 0.3324], ["As", "2a", 0, 0, 0], ["O", "4f", 0.2945, 0.2945, 0], ["O", "8j", 0.3128, 0.3128, 0.3435]], "relaxed_in": "r²SCAN", "starting_structure": "a calculated one from the Alexandria database"}, "values": {"filled_shells": {"Pd 4d": {"electrons_per_atom": 8.0, "centre_eV": -4.3, "lower_mark_eV": -7.5, "upper_mark_eV": -1.4}, "As 4s": {"electrons_per_atom": 0.8, "centre_eV": -10.74, "lower_mark_eV": -11.6, "upper_mark_eV": -3.7}, "As 4p": {"electrons_per_atom": 1.2, "centre_eV": -7.1, "lower_mark_eV": -8.5, "upper_mark_eV": -3.5}, "O 2p": {"electrons_per_atom": 4.9, "centre_eV": -4.49, "lower_mark_eV": -8.0, "upper_mark_eV": -1.5}}, "states_at_the_fermi_level_per_eV_per_atom": 0.18, "mean_states_per_eV_per_atom_in_ranges_from_the_fermi_level": {"−1.5 to 0 eV": 0.37, "−0.3 to 0 eV": 0.21, "0 to 0.3 eV": 0.17, "0 to 1.5 eV": 0.33}, "shares_at_the_fermi_level_percent": {"Pd 4d": 50, "O 2p": 31, "As 4s": 3, "As 4p": 2, "the rest": 14}, "states_at_the_fermi_level_per_eV_per_atom_of_its_element": {"Pd 4d": 0.4, "As 4s": 0.052, "As 4p": 0.031, "O 2p": 0.083}}, "ground_state": {"method": "r²SCAN", "program": "our DFT code", "energy_above_hull_meV_per_atom": 31, "magnetic_order": "none"}, "notes_on_the_results": {"notes": ["Within 1.5 eV of the Fermi level the density of states, per eV and atom and averaged over about 0.1 eV, is highest (0.65) at −1.35 eV. Within 1.5 eV of the Fermi level it is lowest (0.12) at −0.55 eV."]}, "run_times": {"this_property": ["Our DFT code, r²SCAN single point with density of states (18 atoms, 256 k-points, 1,800-point k-mesh for the density of states): 39 s on 16 vCPUs (Intel Xeon)."]}}